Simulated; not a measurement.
{"formula": "Cs3AgPb4", "space_group": "Pmmn", "property": "relaxed structure and formation energy", "method": {"name": "r²SCAN", "program": "our DFT code", "known_error": "On alloys and other crystals with few anions or none in our tests, it missed measured formation enthalpies by 0.05 eV per atom and volumes by 1.5% on average. Its competing phases and elements may have used any of our builds. Put on one zero, their energies agreed within 0.13 meV per atom in nine of ten, but about one magnetic run in fifty ended in another state."}, "notes": ["A learned potential took the relaxation's first steps, and DFT finished it. No distortion of lower symmetry was looked for, except any that an order of spins or orbitals brings, so the crystal may be unstable against one.", "The values with spin–orbit coupling rest on a further run, with no atom moved. All the others leave it out. In our tests on six compounds, our DFT code and VASP differed by 0.01 eV per atom on average in the coupling's effect on the formation energy.", "The hull is built from a list of measured and predicted phases of these elements, in the same method. Most of those were relaxed by a learned potential and then loosely by DFT, which in a few left the potential's cell as it was.", "In our tests the cohesive energies of 22 transition metals missed by 0.4 eV per atom on average, and a compound carries its elements' errors in proportion.", "Without spin–orbit coupling, which lowers free atoms of Tl, Pb, Bi and Po, the cohesive energy is too high.", "A label such as Cs1 counts that element's sites, in the structure's order.", "The formation energy is relative to bcc Cs, fcc Ag and fcc Pb.", "Our list of phases has no other structure of this formula, so none was compared.", "In an intermetallic compound, boride, carbide or silicide of a transition metal, the gap in r²SCAN can be too wide as well as too narrow."], "caution": "Some of these results are doubtful; see the notes after them.", "structure": {"origin_choice": 2, "cell": {"a": 7.511, "b": 14.072, "c": 6.986}, "sites": [["Cs", "2a", 0.25, 0.25, 0.0506], ["Cs", "4e", 0.25, 0.0047, 0.6716], ["Ag", "2b", 0.25, 0.75, 0.8133], ["Pb", "4e", 0.25, 0.6356, 0.1667], ["Pb", "4f", 0.5335, 0.25, 0.5395]], "relaxed_in": "r²SCAN", "before_relaxation": {"source": "a calculated one from the Alexandria database", "space_group": "Pmmn", "origin_choice": 2, "cell": {"a": 7.417, "b": 14.236, "c": 7.079}, "sites": [["Cs", "2a", 0.25, 0.25, 0.0478], ["Cs", "4e", 0.25, 0.002, 0.677], ["Ag", "2b", 0.25, 0.75, 0.8156], ["Pb", "4e", 0.25, 0.6355, 0.1709], ["Pb", "4f", 0.5256, 0.25, 0.5376]]}}, "values": {"formation_energy_eV_per_atom": -0.337, "energy_above_hull_meV_per_atom": 0, "cohesive_energy_eV_per_atom": 2.36, "band_gap_eV": 0.69, "gap_is_direct": false, "least_direct_gap_eV": 1.08, "density_g_per_cm3": 6.01, "volume_Å3_per_atom": 46.15, "magnetic_order": "none", "formation_energy_with_spin_orbit_eV_per_atom": -0.357, "band_gap_with_spin_orbit_eV": 0.7, "least_direct_gap_with_spin_orbit_eV": 0.89, "dimensions_of_bonding": 3, "is_polar": false, "nearest_neighbours_Å": {"Ag–Pb": 2.95, "Cs–Ag": 3.72}, "neighbours": {"Cs1": "2 Ag at 3.87 Å, 8 Pb (2 at 4.03, 2 at 4.16 and 4 at 4.36 Å) and 2 Cs at 4.35 Å", "Cs2": "1 Ag at 3.72 Å, 8 Pb at 3.98 to 4.33 Å and 3 Cs (1 at 4.35 and 2 at 4.46 Å)", "Ag": "4 Pb at 2.95 Å and 4 Cs (2 at 3.72 and 2 at 3.87 Å)", "Pb1": "1 Ag at 2.95 Å, 3 Pb (2 at 3.07 and 1 at 3.22 Å) and 6 Cs at 3.98 to 4.36 Å", "Pb2": "1 Ag at 2.95 Å, 3 Pb (2 at 3.07 and 1 at 3.25 Å) and 6 Cs (1 at 4.03, 3 at 4.16 and 2 at 4.20 Å)"}, "lowest_mixture_of_other_formulas": [{"formula": "CsPb", "space_group": "I4_1/acd", "share_of_atoms": 0.55, "formation_energy_eV_per_atom": -0.406, "structure_is_by_analogy": true}, {"formula": "Cs4Pb9", "space_group": "P2_1/c", "share_of_atoms": 0.325, "formation_energy_eV_per_atom": -0.332, "structure_is_from": "the Materials Project"}, {"formula": "Ag", "share_of_atoms": 0.125}], "energy_above_that_mixture_meV_per_atom": -6}, "notes_on_the_results": {"notes": ["With a gap as narrow as this crystal's, r²SCAN can put the wrong valley lowest, as it does in Ge.", "The relaxed crystal is itself among the listed phases, one from Alexandria.", "No moments survive from a start with parallel spins.", "The band gap is indirect, from the zone-boundary point k = (0.5, 0.5, 0.5) to the zone-boundary point k = (0.5, 0.5, 0). The least direct gap lies at the zone-boundary point k = (0.5, 0.5, 0). Here k is in the reciprocal axes of the conventional cell."]}, "run_times": {"relaxation_and_ground_state": ["The learned potential PET-MAD, first guess at the structure, which DFT may not use (16 atoms): 11 s on 4 vCPUs (AMD EPYC).", "Our DFT code, r²SCAN single point, 3 runs (16 atoms): from 18 s (18 k-points) to 54 s (64 k-points) on 4 vCPUs (Intel Xeon), summing to 2.1 min.", "Our DFT code, r²SCAN relaxation, 2 runs (16 atoms): 17 s (60 k-points, 4 steps) and 29 s (24 k-points, 7 steps) on 16 vCPUs (Intel Xeon).", "Our DFT code, r²SCAN single point with band energies, 2 runs (16 atoms, 36 k-points): 20 s (bands at 23 k-points) and 28 s (bands at 74 k-points) on 16 vCPUs (Intel Xeon).", "Our DFT code, r²SCAN single point with band energies (16 atoms, 36 k-points, bands at 7 k-points): 37 s on 4 vCPUs (Intel Xeon).", "Our DFT code, r²SCAN+SOC single point with band energies (16 atoms, 18 k-points, bands at 11 k-points): 29 s on 16 vCPUs (Intel Xeon).", "Together these used 44 vCPU-minutes."]}}